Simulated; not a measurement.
{"step": "Ta(HI)NI3* → TaNI3* + HI*", "face": "ε-TaN(10-11)", "about": "Part of a network of reactions for the thermal atomic layer deposition of TaN on itself. The slab was cut from the crystal at rev-vdW-DF2's lattice (a = 5.210, c = 2.913 Å), and is 9.2 Å thick, with its lowest 58% of atoms held and N outermost. In rev-vdW-DF2 it had the lowest surface energy of 12 endings with the film's own formula, of 4 low-index faces that aren't polar, each in its smallest cell. In rev-vdW-DF2's tests of this slab with Cl, CO and an adatom, a finer k-mesh than the energies' moved an energy of adsorption by up to 0.02 eV (0.7%), a wider cell (where the site was the same) by 0.006 eV (0.3%), and more held layers by 0.03 eV (1.1%), where the percentages are of those energies' mean size. Vibrations are taken on a rigid slab, so by the reduced mass the stretch of a bond to one of its N, other than H's, can be a quarter or more too low. The film is taken to be this form of the crystal, though it may grow in another, or be amorphous.", "method": "Plane-wave PAW DFT in our DFT code. rev-vdW-DF2 made the structures and vibrations, from starts that learned potentials proposed, and r²SCAN+rVV10, optB88-vdW and RPBE are single points on those structures. optB88-vdW is close kin to rev-vdW-DF2, so their agreement shows little, and RPBE has no dispersion, so it binds large fragments too weakly. A star marks what is adsorbed. Each fragment is alone in its cell on a clean face, where a film that grows is crowded and rough. Energies are electronic, with no zero-point energy unless they say so. The slab is Ta48N48, with its lowest 56 atoms held, in a cell of 1.12 nm² by 27.5 Å, with a dipole correction. Its k-mesh is 2×2 shifted for structures and 3×3 shifted for energies, which are extrapolated from a Gaussian smearing of 0.2 eV. Each energy had a search for lower electronic states. rev-vdW-DF2's also tested for a magnet, and the other methods have spin only where it found one. Wavenumbers are with the slab held still, so by the reduced mass the stretch of a bond to one of its atoms is too low, by up to about half where that atom is much the lighter. Reactants and products are each at their lowest found, and apart, from runs that aren't among those timed here. Atoms count as bonded within 1.22 times the sum of their covalent radii plus 0.1 Å, and hollows of different stacking aren't told apart.", "search": "The learned potential PET-MAD began 18 scans and 40 guesses with the bonds half made, and refined the lowest. A second search began from a low pose of Ta(HI)NI3* that DFT had relaxed. DFT tried 2 of the lowest paths, and a lower one may exist. Moves between sites and conformers are taken to be faster than the step. One calculator jumped between all these structures, which is the likely cause of any warning on its trajectory's energy.", "known_errors": ["Against 15 barriers of small molecules on Ru, Rh, Ir and NiAl, derived from measurements (three are those of functionals that match molecular beams, one of them RPBE), the mean absolute error was 0.41 eV (46% of the mean size) in rev-vdW-DF2, 0.50 (55%) in r²SCAN+rVV10, 0.35 (39%) in optB88-vdW and 0.16 (18%) in RPBE. On average rev-vdW-DF2 put the 7 from the gas 0.56 eV (77%) too low, the 5 splittings on the surface 0.29 eV (31%) too low and the 3 recombinations 0.28 eV (22%) too high. In rev-vdW-DF2, 29 differences between them of over 0.2 eV (0.87 on average) were 58% off, and 86% had the right sign. So rev-vdW-DF2 missed our pass mark (0.2 eV and 25%, with differences under 50% off and 85% right in sign). RPBE met it. Trends between faces are barely tested. No measured case had a halogen, a precursor or a large ligand, or was on Mo or a silicide.", "In all 26 whole reactions that were checked against tabulated enthalpies (of metal halides, carbonyls and RuO₄), all four methods put the way from the gaseous precursor to the film too far uphill, by a mean 1.6 to 1.9 eV a molecule (47% to 57% of the mean size). Their spread doesn't show this error, and how it's shared among the steps is unknown.", "A random 162 steps were searched again on PET-MAD alone, about three times as hard and from another seed. In rev-vdW-DF2 its top was over 0.1 eV lower (about 14% of a typical barrier) in 24, and that much higher in 11. Only 10 of the lower ones were converged saddles that lead to the products, and those were at most 0.5 eV lower.", "As a test of the program alone, VASP made r²SCAN+rVV10 single points on the same structures for 1099 steps of smaller fragments without spin. Its barriers differed from our DFT code's by a mean 0.004 eV (0.6% of their mean size), and by at most 0.03."], "outcome": "On the lowest proposed path DFT couldn't converge this step's saddle, so the barrier is only an estimate, which may be too high or too low. The top is no stationary point: DFT relaxed it with its reacting coordinates held where PET-MAD's path was highest, and with springs on any other bond within the adsorbate that was about to part. Its distances from the slab were held too, as a first relaxation slid away from that point or was otherwise unsound. ", "reaction_energy_eV": {"rev-vdW-DF2": -1.07, "r²SCAN+rVV10": -1.09, "optB88-vdW": -1.04, "RPBE": -1.16, "range": "0.12 eV, 11% of their mean size (0.05 eV without RPBE)", "signs": "agree"}, "in_rev-vdW-DF2": {"apart": {"Ta(HI)NI3*": "Ta to 1 N and 2 Ta; I to 1 Ta (×3); N to 2 Ta", "TaNI3*": "Ta to 1 N and 2 Ta; I to 1 Ta; I to 2 Ta; N to 2 Ta", "HI*": "I to 2 Ta"}, "at_the_top": {"bonds_to_the_slab_Å": {"Ta1–N(s)": [2.01], "Ta1–Ta(s)": [2.77, 2.93, 3.63], "I5–Ta(s)": [2.95], "I6–Ta(s)": [2.86], "N7–Ta(s)": [2.12, 2.13]}, "own_bonds_Å": {"I2–H3": 1.64, "Ta1–I4": 2.82, "Ta1–I5": 2.94, "Ta1–I6": 3.15, "Ta1–N7": 1.88}, "bader_charge_e": -1.15, "bader_charges_e": {"Ta1": 1.72, "I2": 0.02, "H3": -0.04, "I4": -0.47, "I5": -0.48, "I6": -0.49, "N7": -1.4}, "work_function_eV": {"clean": 4.28, "with_it": 4.68}, "d_band_centre_of_the_bonded_atoms_when_clean_eV": 0.88, "largest_move_of_a_slab_atom_Å": 0.12, "wavenumbers_cm-1": "19i 9 17 32 35 46 57 64 69 82 99 105 113 151 173 176 203 367 474 732 2061", "structure_Å": "Ta1 0.00 0.00 1.54; I2 0.93 0.46 5.84; H3 -0.41 0.95 5.03; I4 -2.04 1.42 2.87; I5 2.07 -1.99 2.18; I6 2.46 1.91 2.02; N7 -1.10 -1.19 0.59; Ta(s) -0.73 -2.30 -1.18; Ta(s) 1.19 0.31 -0.95; Ta(s) -2.07 0.37 -0.50; N(s) -0.32 1.35 0.08; Ta(s) 3.33 -2.26 -0.48; Ta(s) 3.38 2.93 -0.48"}}, "run_times": ["a search for a fragment's poses with the learned potential PET-MAD (103 atoms): 925 s on 16 vCPUs (AMD EPYC).", "a search for a step's saddles with the learned potential PET-MAD, 2 runs (103 atoms): 1,567 to 2,095 s each on 16 vCPUs (AMD EPYC, Intel Xeon).", "rev-vdW-DF2 search for a saddle and its ends in our DFT code, with the learned potential PET-MAD choosing the steps, 2 runs (103 atoms): 6,596 to 8,701 s each on 16 vCPUs (Intel Xeon).", "rev-vdW-DF2 relaxation of a slab in our DFT code (96 atoms): 72 s on 16 vCPUs (AMD EPYC).", "rev-vdW-DF2 single point on a slab in our DFT code, with a search for lower electronic states, 3 runs (96 to 103 atoms): 88 to 2,317 s each on 16 vCPUs (AMD EPYC, Intel Xeon).", "r²SCAN+rVV10 single point on a slab in our DFT code, with a search for lower electronic states, 2 runs (96 to 103 atoms): 257 to 280 s each on 16 vCPUs (AMD EPYC).", "optB88-vdW single point on a slab in our DFT code, with a search for lower electronic states, 2 runs (96 to 103 atoms): 127 to 130 s each on 16 vCPUs (AMD EPYC, Intel Xeon).", "RPBE single point on a slab in our DFT code, with a search for lower electronic states, 2 runs (96 to 103 atoms): 103 to 120 s each on 16 vCPUs (Intel Xeon).", "rev-vdW-DF2 relaxation of a held top in our DFT code, with the learned potential PET-MAD choosing the steps (103 atoms): 117 s on 16 vCPUs (AMD EPYC).", "rev-vdW-DF2 force constants of an adsorbate by finite differences in our DFT code, 2 runs (103 atoms): 612 to 792 s each on 16 vCPUs (AMD EPYC)."]}